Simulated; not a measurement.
{"formula": "Zr5Ga2Si2", "space_group": "Cmce", "property": "orbital make-up of the electronic states", "method": {"name": "r²SCAN, with Löwdin's projections of the states", "program": "our DFT code", "known_error": "In our tests on 61 crystals, our DFT code and VASP agreed within 0.05 eV on a centre and 1 point on a share nine times in ten, but another choice of orbitals often changes a share by 10 to 60% of itself, and typically moves a centre by 0.1 eV, or by 0.3 for an early metal's d and 0.7 for a metal's p."}, "notes": ["Our DFT code projects the states on free atoms' orbitals, made orthogonal by Löwdin's method, and our own script averages over energy, so counts and shares are approximate.", "A shell's centre is the mean energy of the middle 80% of its filled states, over all its element's atoms, and its marks are the means around their 10% and 90% points. Its count includes its share of the bonds, so a formally empty shell has one too.", "Energies are from the Fermi level, and states are counted down to −17 eV. A shell may have gaps between its marks, so its centre is a mean and needn't be a level. Weight in a distant band can pull a mark far out, and the centre too.", "Densities of states are of both spins, and are converged to about 5%, except beside narrow peaks and in dips. Those at the Fermi level are averaged over about 0.1 eV, so beside a steep edge they take in its tail.", "The rest of the states lies in shells that aren't named, such as most elements' outer s, or in no orbital, as between the atoms. Most metals' empty p shells aren't projected on, so their neighbours' counts and shares take in part of that weight."], "values": {"filled_shells": {"Zr 4d": {"electrons_per_atom": 3.1, "centre_eV": -1.83, "lower_mark_eV": -5.4, "upper_mark_eV": -0.3}, "Ga 4s": {"electrons_per_atom": 1.2, "centre_eV": -6.38, "lower_mark_eV": -7.4, "upper_mark_eV": -4.0}, "Ga 4p": {"electrons_per_atom": 2.4, "centre_eV": -1.89, "lower_mark_eV": -4.4, "upper_mark_eV": -0.6}, "Si 3p": {"electrons_per_atom": 2.9, "centre_eV": -3.03, "lower_mark_eV": -5.5, "upper_mark_eV": -1.5}}, "states_at_the_fermi_level_per_eV_per_atom": 0.62, "mean_states_per_eV_per_atom_in_ranges_from_the_fermi_level": {"−1.5 to 0 eV": 0.75, "−0.3 to 0 eV": 0.64, "0 to 0.3 eV": 0.6, "0 to 1.5 eV": 0.53}, "shares_at_the_fermi_level_percent": {"Zr 4d": 78, "Ga 4p": 11, "Si 3p": 3, "Ga 4s": 1, "the rest": 6}, "states_at_the_fermi_level_per_eV_per_atom_of_its_element": {"Zr 4d": 0.87, "Ga 4s": 0.029, "Ga 4p": 0.31, "Si 3p": 0.092}}, "structure": {"cell": {"a": 13.728, "b": 7.127, "c": 7.119}, "sites": [["Zr", "4a", 0, 0, 0], ["Zr", "16g", 0.132, 0.1784, 0.3247], ["Ga", "8d", 0.211, 0, 0], ["Si", "8f", 0, 0.1216, 0.6226]], "relaxed_in": "r²SCAN", "starting_structure": "a calculated one from the Alexandria database"}, "ground_state": {"method": "r²SCAN", "program": "our DFT code", "energy_above_hull_meV_per_atom": 77, "magnetic_order": "none"}, "notes_on_the_results": {"notes": ["Within 1.5 eV of the Fermi level the density of states, per eV and atom and averaged over about 0.1 eV, is highest (0.93) at −1.05 eV. It stays above half of that from −2.63 to +0.62 eV, which reaches beyond those 1.5 eV. Within 1.5 eV of the Fermi level it is lowest (0.26) at +0.85 eV."]}, "run_times": {"this_property": ["Our DFT code, r²SCAN single point with density of states (18 atoms, 180 k-points, 1,089-point k-mesh for the density of states): 56 s on 16 vCPUs (Intel Xeon)."]}}